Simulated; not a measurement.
{"formula": "CsUBr6", "space_group": "R-3m", "property": "magnetic ordering temperature, exchange couplings and magnons", "method": {"name": "r²SCAN+U (U = 1 eV on uranium) fit to collinear orders' energies, with a classical Monte Carlo", "program": "The DFT code and UppASD 6.0.2", "known_error": "Our tests had too few crystals with such spins to give its error."}, "notes": ["These values belong to the calculated collinear order, which may well not be the real one, and another order would have others.", "The couplings are from the energies of collinear orders, with the relaxed crystal held. 10 runs were made, in cells of up to 32 atoms. The k-meshes have 8 to 18 points.", "The Curie–Weiss temperature is much rougher than an ordering temperature, and can have the wrong sign where couplings compete.", "With the same couplings, quantum spins S would have mean-field and Curie–Weiss temperatures (S + 1)/S times as large as these classical ones.", "With a U the couplings and magnons may still be too strong. Classical spins order too low, which can hide that in the temperature.", "The remaining notes are on the crystal's structure and ground state.", "The ground state's moments on uranium are the spins alone, without the orbital moments that spin–orbit coupling brings. The real moments on uranium, and their order, may be quite different, or they may vanish.", "In our tests on UO₂, CeO₂ and CeF₃, the gap in r²SCAN+U was about 1 to 3 eV too narrow (against the measured gaps in Chen and Kaltsoyannis, J. Phys. Chem. C 126, 11426, 2022; Lukens et al., Chemical Science, 2023; and Itoh et al., Journal of Luminescence, 2009).", "With spin–orbit coupling a gap in r²SCAN+U is usually too narrow, so it needn't be nearer the real one than the gap without.", "r²SCAN+U can choose the wrong magnetic order, or give one to a crystal that really has none."], "caution": "Some of these results are doubtful; see the notes after them.", "structure": {"cell": {"a": 7.567, "c": 20.707}, "sites": [["Cs", "3a", 0, 0, 0], ["U", "3b", 0, 0, 0.5], ["Br", "18h", 0.1671, 0.8329, 0.4245]], "relaxed_in": "r²SCAN+U (U = 1 eV on uranium)", "starting_structure": "a calculated one from the Open Quantum Materials Database"}, "values": {"neel_temperature_K": null}, "ground_state": {"method": "r²SCAN+U", "program": "dft", "energy_above_hull_meV_per_atom": 25, "magnetic_order": "antiferromagnetic"}, "notes_on_the_results": {"notes": ["Because of the f moments of U, none of the figures below is given as a value.", "They are fitted to E = −Σ J e·e over pairs of unit vectors, so a positive J favours parallel spins. There are 2 couplings, out to 8.2 Å, which take in those of longer bonds. The fit misses the energies by 0.00 meV per spin, where those energies span 1.7 meV per spin. The spins are U 1.0 μB, by the orders' net moments. Spin–orbit coupling is left out, and the functional describes the f moments of U badly, so what follows may be far from the truth.", "The chief couplings in meV, each with the first atom's number of such neighbours and how their spins lie: U–U −0.39 (6 at 7.57 Å, 67% opposed), −0.04 (6 at 8.17 Å, 67% opposed).", "All of one atom's couplings add up to: U +0.86 meV. In such a sum each counts as positive where it favours this order. In the model, parallel spins lie 1.7 meV per spin above this order, with the structure held.", "Cooled in UppASD, the model ends in a spiral or canted state, 0.16 meV per spin below this order. That gain is 26.5% of the cooled state's energy. In that state the U–U pairs at 7.57 Å that are parallel in this order have a mean cosine of −0.38, and the U–U pairs at 7.57 Å that are opposed in this order have a mean cosine of −0.56.", "In a classical Monte Carlo (UppASD) the cooled state orders at 1.3 K, against 4.5 K in mean field. That state isn't the collinear order that was calculated. In one direction its order has next to no stiffness, since its layers or chains are hardly coupled or since couplings cancel, and a lone layer or chain of such spins never quite orders. So the Monte Carlo's figure is only an estimate: the temperature at which the order spreads across the finite sample that was simulated, or across one of its layers. Whether and where the real crystal orders would depend on its anisotropy and on quantum fluctuations, which are left out. The Curie–Weiss temperature is −10.0 K for these classical spins.", "The remaining notes are on the crystal's structure and ground state.", "The crystal lies 25 meV per atom above another structure of this formula, one built by analogy with a form of CsUCl₆, in space group R-3m too but with its atoms arranged differently.", "The spins lie 7.6 Å or more apart and hardly couple, so they would be paramagnetic at all but the lowest temperatures."]}, "run_times": {"this_property": ["r²SCAN+U single point, 6 runs (16 atoms, spin-polarised): from 27 s to 44 s (both of those: 18 k-points) on 4 vCPUs (AMD EPYC), summing to 3.4 min.", "r²SCAN+U single point, 4 runs (32 atoms, spin-polarised): from 30 s to 73 s (both of those: 8 k-points) on 16 vCPUs, summing to 3.4 min.", "UppASD, classical Heisenberg Monte Carlo temperature scan with the model's ground state (2 spins and 12 couplings per cell, supercells of some thousands of spins): 22 s on 16 vCPUs (Intel Xeon).", "Together these used 73 vCPU-minutes."]}}